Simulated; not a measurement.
{"material": "amorphous Zr₄₇Al₂₉Ta₂₄ oxide", "nominal_atomic_percent": {"Al": 9.75, "O": 66.39, "Ta": 8.07, "Zr": 15.8}, "how_its_cells_were_made": "The learned potential PET-MAD-S 1.6 cooled 6 melts of about 101 atoms (starting temperature 3500 to 4300 K) at 77 to 94 K/ps, with its pressure corrected to DFT's, to 45% of their starting temperature, and then to 300 K in a few ps. VASP, in r²SCAN+rVV10 without spin, then relaxed each glass's atoms and volume at 0 K. Springs kept the hot anions from pairing. So fast a quench leaves more disorder than a real glass has, and the composition may really crystallise or unmix.", "cell": "Number 3 of 6. One cell's values scatter about the glass's.", "atoms_in_the_cell": {"Al": 10, "O": 67, "Ta": 8, "Zr": 16}, "structure": {"method": "A learned potential's quench, last relaxed in r²SCAN+rVV10 by our DFT code.", "cubic_cell_side_angstrom": 10.7, "positions_angstrom": {"Al": [[7.2, 3.99, 10.48], [8.56, 7.08, 6.53], [0.03, 8.31, 1.21], [0.92, 6.45, 6.12], [8.13, 7.33, 2.58], [5.76, 4.47, 6.14], [2.19, 2.11, 0.57], [10.06, 4.01, 0.87], [3.71, 1.96, 5.79], [1.56, 3.92, 6.65]], "O": [[7.4, 3.71, 6.12], [9.68, 10.29, 5.09], [1.83, 7.5, 7.31], [5.59, 3.28, 10.29], [10.36, 9.74, 2.32], [4.99, 1.91, 8.36], [1.64, 7.62, 4.88], [1.91, 10.66, 9.66], [2.98, 2.81, 4.45], [10.47, 10.66, 8.32], [4.42, 8.34, 7.04], [8.74, 6.21, 8.08], [3.8, 8.19, 3.95], [7.08, 0.65, 8.89], [7.67, 8.55, 6.79], [5.25, 5.07, 4.6], [6.72, 1.23, 0.96], [9.52, 0.42, 0.21], [5.41, 7.46, 9.32], [8.7, 8.38, 3.86], [10.03, 5.12, 10.11], [0.33, 7.43, 2.86], [0.23, 4.81, 2.12], [0.57, 2.35, 6.33], [1.55, 9.93, 4.13], [5.21, 2.75, 5.95], [10.58, 8.17, 10.0], [1.47, 4.97, 5.21], [9.68, 3.67, 4.43], [10.17, 7.51, 5.91], [1.74, 0.51, 1.45], [4.03, 10.14, 2.26], [8.25, 5.64, 2.86], [1.8, 8.44, 1.21], [7.72, 8.78, 9.43], [7.91, 3.45, 8.85], [6.55, 7.68, 1.8], [2.72, 2.89, 2.07], [2.32, 2.7, 9.6], [10.46, 2.67, 8.8], [8.91, 1.43, 2.84], [7.77, 6.05, 5.43], [8.45, 3.42, 0.81], [5.13, 5.07, 7.63], [4.94, 1.82, 3.05], [7.47, 1.2, 4.84], [6.83, 3.4, 3.28], [6.58, 10.28, 3.1], [9.11, 7.58, 1.17], [3.94, 5.53, 10.03], [6.16, 8.31, 4.48], [0.11, 4.99, 7.17], [2.59, 5.0, 7.78], [4.17, 7.7, 1.4], [5.01, 10.05, 9.83], [0.68, 1.75, 3.53], [7.12, 5.79, 10.5], [3.85, 1.22, 0.31], [0.38, 2.52, 0.81], [2.85, 5.31, 2.95], [8.77, 1.51, 6.99], [2.83, 8.26, 9.51], [2.01, 10.28, 7.1], [3.67, 0.33, 5.12], [6.14, 10.53, 6.57], [5.27, 5.05, 1.6], [2.82, 2.6, 7.16]], "Ta": [[5.52, 1.23, 10.15], [10.38, 0.88, 1.79], [9.55, 4.39, 8.47], [10.68, 8.77, 4.25], [8.02, 4.55, 4.32], [6.83, 1.5, 2.85], [5.3, 6.44, 0.37], [5.33, 8.76, 2.88]], "Zr": [[7.48, 9.74, 5.08], [3.17, 9.75, 0.33], [6.74, 1.75, 6.92], [9.75, 1.65, 5.13], [2.98, 9.13, 5.74], [1.41, 1.36, 8.18], [4.54, 3.95, 3.14], [9.06, 1.11, 9.07], [3.97, 3.73, 8.79], [1.25, 3.87, 3.44], [3.67, 6.8, 8.26], [2.41, 7.23, 2.83], [6.15, 9.17, 8.23], [8.67, 7.23, 9.95], [2.81, 0.94, 3.24], [1.15, 9.0, 8.63]]}}, "density": {"method": "The volume that VASP's r²SCAN+rVV10 gave after the learned potential's quench.", "known_error": "It was 4% from the measured density (root mean square) in 45 oxide glasses and dense films.", "g_per_cm3": 5.76}, "thermal_conductivity": {"method": "Calculated by the harmonic theory of Allen and Feldman, in r²SCAN+rVV10 without spin, by our plane-wave PAW DFT code. That relaxed the cell's atoms again at its volume, to 0.003 eV/Å, and found its force constants by perturbation theory, at 500 eV and Γ. They were interpolated to 4×4×4 wavevectors, with the long-ranged forces of the Born charges. A mode's diffusivity sums its couplings to the others by the heat flux, and we gave that sum's delta function a Gaussian's standard deviation of 1.2 meV, which is four spacings of the lower half of the modes. The modes have Bose–Einstein statistics, and the structure is frozen at every temperature. Anharmonicity, the long free paths of sound waves, any electrons' heat and a film's interfaces are left out.", "known_error": "It usually reads low, and it failed its check on films. For about 55 bulk oxide glasses at room temperature, it gave a median 0.8 of the measured value, and 0.65 to 1.1 for eight in ten. About a quarter of those were measured as diffusivities, which we multiplied by our own heat capacities. For 19 oxide and nitride films the median was 0.8 too, but that range was 0.5 to 1.6, and it predicted the changes between one laboratory's films no better than assuming none. In–Zn and In–Ga–Zn oxides read 0.45 to 0.75, and no oxide of Hf or Zr could be checked. Other temperatures are nearly unchecked, and the cold values can be much lower still, as Si₃N₄'s was at 100 K.", "at_300_k_w_per_m_k": 0.927, "along_x_y_and_z_at_300_k_w_per_m_k": [0.94, 0.905, 0.937], "by_temperature_w_per_m_k": {"100 K": 0.417, "150 K": 0.606, "200 K": 0.749, "250 K": 0.852, "300 K": 0.927, "400 K": 1.02, "500 K": 1.08, "600 K": 1.11}}, "dielectric_response": {"method": "Perturbation theory in r²SCAN+rVV10 by our DFT code, on a shifted 2×2×2 mesh, with the ions' part from the harmonic modes at Γ. One soft mode can dominate that part in a cell.", "known_error": "These weren't themselves checked against measurements. In 356 oxide cells both constants were a median 2% above those of a method in VASP, whose static constant erred by about 25% against measured oxides. That one was 1.6 to 1.8 times too high for five of nine films with much La or Zr, and only 0.4 to 0.6 of the four highest measured constants, those of Nb₂O₅, SrTa₂O₆, LaLuO₃ and a bismuth borate.", "electronic_dielectric_constant": 4.21, "static_dielectric_constant": 18.5, "mean_born_charges_e": {"Al": 3.08, "O": -2.38, "Ta": 5.91, "Zr": 5.09}}, "run_times": ["r²SCAN+rVV10 relaxation, perturbation theory with a field and Allen–Feldman sums in our DFT code (101 atoms): 505 s on 16 vCPUs (AMD EPYC)."]}